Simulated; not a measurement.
{"subject": "Segregation of Si to the coincidence interface of Cu(111) with Ru(0001)", "series": ["Guests at the coincidence interface of Cu(111) with Ru(0001), in which the guest changes", "Si at the interfaces of Cu (fcc), in which the other material or the faces that meet changes"], "method": "Plane-wave PAW r²SCAN, at a cutoff of 450 eV, with no spin–orbit coupling, zero-point energy or entropy. The periodic cell has 139 sites and one guest for every 0.72 nm² of the interface, 9.1 Å from its images. Its size is fixed, and its second interface, whose atoms are held, is 14.7 Å away across the Cu. The learned potential PET-MAD proposed forms at the interface from 68 starts. r²SCAN relaxed 8 of those forms, mostly the likeliest to be lowest. The perfect crystal, in a cell of 108 sites, was searched likewise. The starts had the guest both on sites and in holes, and an atom that it replaces goes to the perfect crystal. A guest beside a vacancy wasn't tried, and a large one may lie lower there. Nor was it tried on the sites of the Ru or inside that, where it may lie lower. Relaxations ran to 0.015 eV/Å, looser than the program's default, on 6 k-points with a Gaussian smearing of 0.25 eV. Each energy is a single point on 35 k-points, at a smearing of 0.15 eV, with a search for lower electronic states, extrapolated to no smearing. In those the program solves a few k-points and interpolates to the rest, which isn't its default, and the search's trials take a coarser mesh. The other cells' meshes are about as dense. The other methods are such single points on r²SCAN's lowest structures, scaled to their own volume of Cu: PBEsol (360 eV, lengths × 0.9964) and RPBE (360 eV, lengths × 1.0269). Neighbours are an element's atoms up to 1.25 times as far as its nearest. A segregation energy is a form's energy less that of the guest's lowest form in the perfect crystal, so a negative one means that the interface binds it. Whether the guest would dissolve or precipitate isn't tested.", "known_errors": "In our tests on 6 cases at interfaces, twice the area moved the lowest segregation energy by 0.04 eV on average (8% of the mean size, and at most 0.11 eV), and the change in the work of separation by 0.07 eV on average (8% of the mean size, and at most 0.18 eV). Harder searches on other potentials found a form over 0.05 eV lower, in the bulk or at the interface, in none of 20 random cases, and on the faces in 4 of 20. None of those tests had a compound wire or SiO2. ", "lab_check": "Too few measurements could be compared to pass or fail our segregation energies at interfaces. Against the only one, a loosely measured enthalpy at Al's interface with Al₂O₃, r²SCAN bound the guest too weakly, by 57% of the measured size.", "clean_interface": {"method": "r²SCAN", "surface_cells_of_wire_and_partner": [13, 12], "angle_between_their_shortest_lattice_vectors_deg": 16.1, "wire_strain_percent": 0, "partner_principal_strains_percent": [-2.7, -2.7], "wire_thickness_A": 14.7, "partner_thickness_A": 8.7, "wire_atoms_in_a_full_layer": 13, "wire_atoms_added_at_the_interface": 0, "wires_outer_layers": [{"atoms": 13, "spacing_from_the_partners_first_layer_A": 2.29}], "pairs_across_the_interface": {"Cu-Ru": {"shortest_A": 2.47, "within_3.34_A": {"pairs_per_nm2": 58.4, "mean_A": 2.85}}}, "work_of_separation_J_m2": 3.27, "work_of_parting_one_layer_within_the_wire_J_m2": 3.22, "found_by": "learned potentials' searches over translations and the number of the wire's atoms, with the lowest forms relaxed in r²SCAN. The orientation and termination were chosen, and the interface was kept sharp."}, "in_the_perfect_crystal": [{"form": "in place of Cu", "r²SCAN": {"site_without_the_guest": {"neighbours": "12 Cu at a mean 2.53 Å", "Voronoi_volume_A3": 11.4}, "guest_to_neighbours_A": {"Cu": [2.52, 2.52, 2.52, 2.52, 2.52, 2.52, 2.52, 2.52, 2.52, 2.52, 2.52, 2.52]}, "guest_Voronoi_volume_A3": 11.3, "largest_move_of_the_host_A": 0.02, "guest_Bader_charge_e": 0.1}}], "at_the_interface": [{"form": "in place of Cu, 1.1 Å from the plane", "such_places_per_nm2": 4.17, "r²SCAN": {"site_without_the_guest": {"neighbours": "9 Cu at a mean 2.54 Å and 3 Ru at a mean 2.81 Å", "Voronoi_volume_A3": 12.2}, "guest_to_neighbours_A": {"Cu": [2.38, 2.4, 2.49, 2.55, 2.6, 2.62, 2.62, 2.63, 2.68], "Ru": [2.45, 2.56]}, "guest_Voronoi_volume_A3": 12.0, "largest_move_of_the_host_A": 0.1, "guest_Bader_charge_e": 0.24, "segregation_energy_eV": -0.51}}, {"form": "in place of Cu, 1.1 Å from the plane", "such_places_per_nm2": 4.17, "r²SCAN": {"site_without_the_guest": {"neighbours": "9 Cu at a mean 2.54 Å and 3 Ru at a mean 2.73 Å", "Voronoi_volume_A3": 12.2}, "guest_to_neighbours_A": {"Cu": [2.37, 2.52, 2.54, 2.55, 2.58, 2.6, 2.62, 2.64, 2.67], "Ru": [2.45, 2.61, 2.78]}, "guest_Voronoi_volume_A3": 12.0, "largest_move_of_the_host_A": 0.12, "guest_Bader_charge_e": 0.21, "segregation_energy_eV": -0.49}}, {"form": "in place of Cu, 1.1 Å from the plane", "such_places_per_nm2": 1.39, "r²SCAN": {"site_without_the_guest": {"neighbours": "9 Cu at a mean 2.54 Å and 3 Ru at a mean 2.68 Å", "Voronoi_volume_A3": 12.0}, "guest_to_neighbours_A": {"Cu": [2.44, 2.46, 2.46, 2.6, 2.61, 2.61, 2.63, 2.63, 2.63], "Ru": [2.56, 2.57, 2.59]}, "guest_Voronoi_volume_A3": 11.9, "largest_move_of_the_host_A": 0.06, "guest_Bader_charge_e": 0.17, "segregation_energy_eV": -0.48}}, {"form": "in place of Cu, 1.1 Å from the plane", "such_places_per_nm2": 4.17, "r²SCAN": {"site_without_the_guest": {"neighbours": "9 Cu at a mean 2.53 Å and 3 Ru at a mean 2.80 Å", "Voronoi_volume_A3": 12.2}, "guest_to_neighbours_A": {"Cu": [2.39, 2.41, 2.42, 2.52, 2.54, 2.64, 2.65, 2.68, 2.71], "Ru": [2.4, 2.66]}, "guest_Voronoi_volume_A3": 11.9, "largest_move_of_the_host_A": 0.22, "guest_Bader_charge_e": 0.27, "segregation_energy_eV": -0.47}}, {"form": "in place of Cu, 1.2 Å from the plane (the roomiest site)", "such_places_per_nm2": 4.17, "r²SCAN": {"site_without_the_guest": {"neighbours": "9 Cu at a mean 2.52 Å and 1 Ru at a mean 2.47 Å", "Voronoi_volume_A3": 12.2}, "guest_to_neighbours_A": {"Ru": [2.36, 2.95], "Cu": [2.38, 2.43, 2.46, 2.49, 2.51, 2.56, 2.63, 2.66, 2.68]}, "guest_Voronoi_volume_A3": 12.0, "largest_move_of_the_host_A": 0.24, "guest_Bader_charge_e": 0.32, "segregation_energy_eV": -0.39}}, {"form": "in place of Cu, 3.2 Å from the plane", "such_places_per_nm2": 4.17, "r²SCAN": {"site_without_the_guest": {"neighbours": "12 Cu at a mean 2.53 Å", "Voronoi_volume_A3": 11.4}, "guest_to_neighbours_A": {"Cu": [2.48, 2.5, 2.5, 2.51, 2.51, 2.51, 2.51, 2.52, 2.53, 2.54, 2.55, 2.56]}, "guest_Voronoi_volume_A3": 11.3, "largest_move_of_the_host_A": 0.08, "guest_Bader_charge_e": 0.1, "segregation_energy_eV": -0.04}}, {"form": "in place of Cu, 3.3 Å from the plane (the tightest site)", "such_places_per_nm2": 1.39, "r²SCAN": {"site_without_the_guest": {"neighbours": "12 Cu at a mean 2.52 Å", "Voronoi_volume_A3": 11.3}, "guest_to_neighbours_A": {"Cu": [2.48, 2.49, 2.49, 2.49, 2.49, 2.5, 2.51, 2.51, 2.51, 2.56, 2.56, 2.56]}, "guest_Voronoi_volume_A3": 11.2, "largest_move_of_the_host_A": 0.06, "guest_Bader_charge_e": 0.12, "segregation_energy_eV": 0.0}}], "lowest_form": {"segregation_energy_eV": {"r²SCAN": -0.51, "PBEsol": -0.5, "RPBE": -0.51}, "agreement": "The methods agree on the sign. In r²SCAN, PBEsol and RPBE the interface binds the guest. They span 0.01 eV, or 2% of the largest."}, "cohesion": {"method": "The cell is parted between its two materials by 13 Å of vacuum, with a dipole correction, and relaxed. The change in the work of separation is the guest's energy on the faces less that in its lowest form at the interface (Rice and Wang's measure), so a positive one strengthens it and a negative one embrittles it. This is ideal brittle parting, with no plasticity, and it matters only as far as the guest gathers there. r²SCAN relaxed 3 of the potential's forms on the faces. The two materials stay joined at the cell's second interface.", "lab_check": "This sort missed its lab check, of the sign of a guest's effect on adhesion. With the guest in the lowest form that counted on either face, r²SCAN (in some cases r²SCAN+rVV10) had the right sign in 12 of 13 cases where it lowers a measured adhesion, and in 6 of 11 where it raises one (3 of 11 before we found values on oxides' faces unsound, and stopped counting them). With the guest kept on the wire's face those were 9 of 13 and 9 of 11. Most of the measurements are loose, and a bare face can be far more reactive than a real one.", "doubts": ["Some of these results are doubtful; see the notes after them."], "with_the_guest_on_the_face_of_the_wire": {"form": "in place of Cu, in the outermost plane of the face of Cu", "r²SCAN": {"site_without_the_guest": {"neighbours": "9 Cu at a mean 2.52 Å"}, "guest_to_neighbours_A": {"Cu": [2.5, 2.5, 2.5, 2.5, 2.5, 2.5, 2.53, 2.53, 2.54]}, "largest_move_of_the_host_A": 0.07, "guest_Bader_charge_e": 0.0, "change_in_work_function_eV": 0.0, "segregation_energy_eV": -0.44}, "change_in_work_of_separation_eV_per_guest": {"r²SCAN": 0.07, "PBEsol": 0.12, "RPBE": 0.21}, "at_this_coverage": {"r²SCAN": {"J_m2": 0.02, "percent_of_the_clean_work": 0.5}}, "agreement": "The methods agree on the sign. In r²SCAN, PBEsol and RPBE it raises the work of separation of the interface. They span 0.14 eV, or 67% of the largest."}, "with_the_guest_on_the_face_of_the_other_material": {"form": "added, 1.8 Å beyond the outermost plane of the face of Ru", "r²SCAN": {"guest_to_neighbours_A": {"Ru": [2.35, 2.35, 2.35]}, "largest_move_of_the_host_A": 0.11, "guest_Bader_charge_e": 0.55, "change_in_work_function_eV": -0.05, "segregation_energy_eV": -0.4}, "change_in_work_of_separation_eV_per_guest": {"r²SCAN": 0.12, "PBEsol": 0.26, "RPBE": 0.0}, "at_this_coverage": {"r²SCAN": {"J_m2": 0.03, "percent_of_the_clean_work": 0.8}}, "agreement": "In r²SCAN and PBEsol it raises the work of this parting, which isn't the easiest. In RPBE the value is within 0.05 eV of zero. They span 0.26 eV, or 100% of the largest."}, "notes_on_the_results": {"doubts": ["The clean Cu parts more easily within itself, so this isn't where the joint would break, and its own atoms may also gain by staying on the other face."]}}, "structure": {"about": "The lowest form at the interface, relaxed in r²SCAN, in Å, from the guest outwards. The interface is normal to z.", "cell": [[8.849, 2.189, 0.0], [-6.32, 6.568, 0.0], [0.0, 0.0, 23.36]], "atoms": "Si 0.00 0.00 0.00; Cu -1.29 -2.00 -0.08; Cu 1.14 2.11 -0.12; Ru -0.32 1.20 2.11; Cu 1.27 -2.14 -0.09; Cu -0.03 -1.37 -2.15; Ru 0.29 -1.37 2.14; Cu 2.59 -0.04 -0.22; Cu -1.29 0.80 -2.13; Cu 1.22 0.78 -2.18; Cu -1.34 2.27 -0.07; Cu -2.67 0.20 -0.13; Ru 2.20 0.49 2.17; Ru -2.22 -0.69 2.18; Cu 2.51 -1.44 -2.23; Cu -2.57 -1.34 -2.23; Cu -0.07 3.02 -2.17; Ru -2.82 1.90 2.15; Ru 1.60 3.04 2.17; Ru 2.82 -2.10 2.16; Ru -1.59 -3.23 2.16; Ru 0.73 0.09 4.27; Cu -1.33 -3.53 -2.17; Cu 1.18 -3.59 -2.18; Ru -0.97 3.72 2.15; Cu 3.87 -2.12 -0.12; Cu 2.41 3.00 -2.22; Cu 3.74 0.81 -2.27; Cu 1.21 -0.66 -4.25; Cu -2.58 2.97 -2.16; Cu -1.31 -0.64 -4.25; Cu -0.06 1.55 -4.23; Cu -3.87 0.81 -2.21; Cu -3.93 2.29 -0.11; Ru -1.79 0.81 4.28; Ru -1.16 -1.74 4.30; Ru 0.11 2.65 4.28; Cu 5.08 0.19 -0.22; Cu -0.07 -2.83 -4.24; Ru 1.36 -2.47 4.30; Cu 2.45 1.54 -4.28; Ru -4.70 0.09 2.18; Cu -2.58 1.53 -4.24; Ru 4.71 -0.32 2.17; Cu -5.25 0.06 -0.23; Ru 2.63 1.92 4.26; Ru 3.25 -0.64 4.26; Cu 5.01 -1.37 -2.21; Cu 2.46 -2.87 -4.26; Cu 3.73 -0.66 -4.29; Ru -3.68 -1.01 4.26; Cu -2.60 -2.83 -4.26; Cu 1.18 3.75 -4.26; Cu -3.85 -0.64 -4.29; Cu -1.34 3.73 -4.25; Ru -2.43 3.37 4.28; Ru -4.32 1.55 4.27; Cu -0.07 0.09 -6.32; Ru -5.34 2.65 2.16; Ru -0.31 1.18 6.43; Ru 0.32 -1.37 6.45; Cu 6.31 -2.07 -0.10; Cu 1.19 -2.11 -6.31; Cu -1.34 -2.10 -6.31; Cu 2.45 0.08 -6.33; Ru 2.22 0.46 6.41; Cu 1.18 2.28 -6.32; Cu -6.46 2.24 -0.10; Cu -2.59 0.08 -6.33; Ru -2.22 -0.64 6.44; Cu -1.34 2.27 -6.32; Cu -5.13 1.53 -4.26; Ru 1.58 3.01 6.44; Ru -2.85 1.91 6.44; Ru 5.79 -1.37 4.27; Ru 2.84 -2.10 6.44; Ru -1.59 -3.19 6.45; Ru -0.95 3.74 6.43; Cu 3.70 -2.12 -6.33; Cu -3.86 2.26 -6.32; Ru 4.73 -0.27 6.41; Ru -4.75 0.08 6.41; Cu 4.98 0.08 -6.34; Cu -5.13 0.08 -6.33; Ru -6.85 2.29 4.29; Cu -0.09 -1.36 -8.36; Cu 1.18 0.84 -8.39; Cu -1.34 0.82 -8.40; Ru 0.77 0.08 8.55; Ru -1.14 -1.69 8.54; Ru -1.77 0.83 8.56; Ru -5.38 2.63 6.45; Cu 2.43 -1.37 -8.39; Cu -2.62 -1.38 -8.39; Cu -0.10 3.01 -8.40; Ru 0.08 2.66 8.56; Ru 1.39 -2.50 8.54; Cu 6.23 -2.11 -6.32; Ru 2.60 1.90 8.54; Cu 1.18 -3.57 -8.36; Ru 3.29 -0.65 8.54; Cu -1.36 -3.57 -8.36; Cu 3.70 0.82 -8.40; Cu 2.45 3.01 -8.38; Cu -3.86 0.80 -8.39; Cu -6.40 2.28 -6.31; Cu -2.62 2.99 -8.40; Ru -3.69 -0.97 8.54; Ru -2.43 3.35 8.56; Ru -4.35 1.53 8.55; Cu 4.94 -1.38 -8.39; Ru 5.78 -1.33 8.55; Cu 1.15 -0.59 -10.43; Cu -1.38 -0.66 -10.44; Cu -0.10 1.57 -10.48; Cu -0.10 -2.83 -10.38; Cu -0.25 0.09 10.84; Cu 2.45 1.57 -10.47; Cu -2.61 1.53 -10.48; Cu 2.36 0.14 10.80; Cu 2.42 -2.81 -10.44; Cu -1.37 2.28 10.78; Cu 3.66 -0.63 -10.47; Cu 1.22 2.27 10.81; Cu -2.66 -2.87 -10.43; Cu -2.68 0.04 10.81; Cu 1.18 3.74 -10.44; Cu 1.07 -1.99 10.93; Cu -3.89 -0.67 -10.47; Ru -6.90 2.28 8.54; Cu -1.43 -2.22 10.93; Cu 3.66 -2.03 10.81; Cu -5.11 1.54 -10.43; Cu -3.84 2.40 10.84; Cu 4.93 0.02 10.80; Cu 4.93 -2.84 -10.48; Cu -5.09 0.11 10.80; Cu 6.28 -2.21 10.84; Cu -6.29 2.29 10.93"}, "run_times": ["relaxations with the learned potential PET-MAD, which propose the guest's sites, 3 runs (108 to 139 atoms): 118 to 272 s each on 16 vCPUs (AMD EPYC, Intel Xeon).", "r²SCAN relaxation, 16 runs (108 to 140 atoms): 94 to 1,272 s each on 8 vCPUs (AMD EPYC, Intel Xeon).", "r²SCAN single point, with a search for lower electronic states, in the DFT code, 12 runs (108 to 140 atoms): 354 to 3,363 s each on 16 vCPUs (AMD EPYC, Intel Xeon).", "PBEsol stresses of the perfect crystal, for its lattice, in the DFT code (1 atoms): 4 s on 16 vCPUs (AMD EPYC).", "PBEsol single point, with a search for lower electronic states, in the DFT code, 2 runs (108 atoms): 319 to 565 s each on 8 vCPUs (AMD EPYC).", "RPBE stresses of the perfect crystal, for its lattice, in the DFT code (1 atoms): 5 s on 16 vCPUs (AMD EPYC).", "RPBE single point, with a search for lower electronic states, in the DFT code, 2 runs (108 atoms): 466 to 529 s each on 8 vCPUs (AMD EPYC).", "PBEsol single point, with a search for lower electronic states, in the DFT code, 3 runs (139 to 140 atoms): 473 to 696 s each on 16 vCPUs (AMD EPYC, Intel Xeon).", "PBEsol single point, with a search for lower electronic states, in the DFT code (139 atoms): 26 s on one H100.", "RPBE single point, with a search for lower electronic states, in the DFT code, 3 runs (139 to 140 atoms): 977 to 2,747 s each on 16 vCPUs (AMD EPYC 9755, Intel Xeon).", "RPBE single point, with a search for lower electronic states, in the DFT code, 2 runs (139 atoms): 28 to 43 s each on one H200.", "r²SCAN relaxation, 4 runs (139 to 140 atoms): 235 to 681 s each on 16 vCPUs (AMD EPYC, Intel Xeon).", "r²SCAN single point, with a search for lower electronic states, in the DFT code (139 atoms): 81 s on one H100.", "PBEsol single point, with a search for lower electronic states, in the DFT code (139 atoms): 40 s on one H200."]}